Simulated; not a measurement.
{"formula": "CsAuI4O12", "space_group": "P-1", "property": "Mössbauer parameters", "of": {"nucleus": "197Au"}, "method": {"name": "r²SCAN", "program": "dft", "known_error": "Those of linear gold(I) were 11 to 38% too small, and those of square-planar gold(III) up to 1.9 mm/s off, most of all where the measured one is near zero."}, "notes": ["Spin–orbit coupling is left out, which can move the gradients at and beside Au and I. In our tests it moved some heavy elements' by next to nothing, and Bi's in Bi₂Se₃ by over half.", "The remaining notes are on the crystal's structure and ground state.", "In our tests on compounds of Rh, Ir, Pd, Pt or Au with oxygen or a halogen, the gap in r²SCAN was typically 30 to 50% narrower than HSE06's, which may itself be too wide."], "values": {"sites": {"Au": {"isomer_shift_mm_per_s": null, "quadrupole_splitting_mm_per_s": -0.45, "Vzz_1e21_V_per_m2": -3.94, "asymmetry": 0.63, "Vzz_axis": "at 31° to its shortest bond (to O)"}}}, "structure": {"cell": {"a": 7.753, "b": 7.965, "c": 10.977, "alpha": 75.13, "beta": 72.15, "gamma": 84.69}, "sites": [["Cs", "2i", 0.0529, 0.1813, 0.1428], ["Au", "2i", 0.4301, 0.9513, 0.7886], ["I", "2i", 0.2426, 0.3471, 0.7488], ["I", "2i", 0.2314, 0.7932, 0.4667], ["I", "2i", 0.2857, 0.287, 0.4145], ["I", "2i", 0.3374, 0.661, 0.1008], ["O", "2i", 0.047, 0.4127, 0.8631], ["O", "2i", 0.0581, 0.3125, 0.3991], ["O", "2i", 0.1368, 0.3215, 0.6276], ["O", "2i", 0.1782, 0.9815, 0.5342], ["O", "2i", 0.2222, 0.1097, 0.845], ["O", "2i", 0.3008, 0.7591, 0.9342], ["O", "2i", 0.2933, 0.8493, 0.1666], ["O", "2i", 0.3086, 0.6532, 0.5971], ["O", "2i", 0.3444, 0.5143, 0.3404], ["O", "2i", 0.3632, 0.2126, 0.2526], ["O", "2i", 0.4194, 0.3533, 0.9442], ["O", "2i", 0.4817, 0.8569, 0.3724]], "relaxed_in": "r²SCAN", "starting_structure": "a measured one from the Crystallography Open Database"}, "ground_state": {"method": "r²SCAN", "program": "dft", "energy_above_hull_meV_per_atom": 0, "magnetic_order": "none"}, "notes_on_the_results": {"notes": ["The parameters are for atoms at rest. Velocities are for the γ ray of 77.3 keV. The splitting has the sign of eQVzz, for the ground level's tabulated quadrupole moment Q of +547 mb (Stone, IAEA, INDC(NDS)-0833, 2021).", "At Au the isomer shift comes out as +0.47 mm/s.", "By Löwdin's projections in the DFT code, Au's d orbitals hold 8.97 electrons, and dxy + dx²−y² − (dxz + dyz)/2 − dz² is +0.33, with z along the axis of Vzz. These counts move charge from anions to cations, so they compare only between sites with like neighbours, and to about 0.03 electron. A positive imbalance makes Vzz more positive, but uneven p orbitals, which aren't counted, often outweigh it.", "The isomer shift is against a source in Pt, from the density at the nucleus by a straight line that is fitted to the measured shifts of 12 sites. It misses those by nearly a fifth of their range, so the shift isn't given as a value."]}, "run_times": {"this_property": ["r²SCAN single point with electric field gradients (36 atoms, 72 k-points): 70 s on 4 vCPUs (Intel Xeon).", "r²SCAN single point (36 atoms, 72 k-points): 53 s on 16 vCPUs (AMD EPYC).", "Together these used 19 vCPU-minutes."]}}